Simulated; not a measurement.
{"formula": "BaSb", "space_group": "P-62m", "property": "phonon spectrum", "method": {"name": "harmonic phonons by finite displacements in r²SCAN+rVV10", "program": "The DFT code for the forces and phonopy 4.13 for the interpolation, with our own scripts for the force constants and sums", "known_error": "In our tests of r²SCAN on insulators without moments, the highest optical frequency at Γ, without any longitudinal shift, was typically 1.3% from the measured one (91 crystals) and the entropy at 298 K 1.2% (62), with nine in ten within about 6 and 4%, but one soft polar mode was 30% too low."}, "notes": ["The force constants are from frozen waves at 4 distinct wavevectors, on a superlattice that is at least 13 Å across.", "The LO–TO splitting is from Born charges and ε∞ found by perturbation theory with r²SCAN.", "The sums over the modes are given whether or not the crystal survives to each temperature, and leave out anharmonicity and thermal expansion.", "An instability between the calculated wavevectors could be missed, as could a weak one to a uniform strain.", "The Debye temperature is that of a Debye spectrum with the same mean frequency, and can lie far from the usual one, which rests on the sound waves.", "The dispersion's lines are in the reciprocal axes of the conventional cell, and run from Γ up to the wave that doubles the primitive cell. A point with * is interpolated, which is least sure for the lowest branches, and can make a real mode imaginary. At ζ = 0 the longitudinal modes have their shift for that direction.", "The values leave out spin–orbit coupling.", "The remaining notes are on the crystal's structure and ground state.", "With spin–orbit coupling a gap in r²SCAN+rVV10 is usually too narrow, so it needn't be nearer the real one than the gap without."], "caution": "The crystal's structure or ground state is in some doubt; see the notes after the results.", "structure": {"cell": {"a": 9.282, "c": 6.895}, "sites": [["Ba", "3f", 0.3137, 0, 0], ["Ba", "3g", 0.6482, 0, 0.5], ["Sb", "2e", 0, 0, 0.2925], ["Sb", "4h", "1/3", "2/3", 0.2125]], "relaxed_in": "r²SCAN+rVV10", "starting_structure": "a calculated one from the Open Quantum Materials Database"}, "values": {"has_imaginary_modes": false, "highest_frequency_cm-1": 173, "optical_frequencies_at_gamma_cm-1": [57, 57, 63, 63, 64, 66, 67, 67, 69, 70, 70, 72, 78, 78, 84, 84, 87, 90, 90, 97, 97, 101, 104, 104, 105, 106, 112, 112, 116, 116, 148, 148, 169], "frequencies_at_zone_boundary_cm-1": {"M": [34, 35, 38, 38, 40, 49, 59, 59, 66, 68, 72, 73, 76, 76, 78, 79, 79, 79, 81, 82, 84, 84, 84, 98, 101, 101, 102, 110, 114, 116, 118, 128, 130, 149, 149, 169], "L": [34, 38, 44, 47, 51, 53, 55, 57, 58, 60, 60, 62, 74, 77, 81, 81, 85, 86, 87, 90, 93, 102, 102, 103, 104, 106, 107, 108, 110, 110, 112, 113, 115, 153, 154, 173], "A": [44, 44, 51, 51, 51, 58, 58, 58, 60, 60, 60, 67, 67, 69, 69, 82, 82, 90, 90, 91, 93, 95, 95, 103, 103, 103, 107, 110, 110, 113, 113, 116, 116, 153, 156, 173]}, "dispersion_cm-1": {"(ζ, 0, 0)": {"ζ = 0": [0, 0, 0, 57, 57, 63, 63, 64, 66, 67, 67, 69, 71, 71, 72, 78, 78, 84, 85, 87, 90, 90, 97, 97, 101, 104, 105, 105, 106, 112, 113, 116, 139, 148, 148, 169], "ζ = 1/4*": [16, 21, 32, 51, 52, 53, 54, 61, 65, 69, 71, 72, 72, 75, 76, 76, 78, 82, 84, 85, 86, 87, 93, 99, 100, 101, 102, 108, 113, 116, 116, 118, 136, 148, 149, 169], "ζ = 1/2": [34, 35, 38, 38, 40, 49, 59, 59, 66, 68, 72, 73, 76, 76, 78, 79, 79, 79, 81, 82, 84, 84, 84, 98, 101, 101, 102, 110, 114, 116, 118, 128, 130, 149, 149, 169]}, "(ζ, ζ, 0)": {"ζ = 0": [0, 0, 0, 57, 57, 63, 63, 64, 66, 67, 67, 69, 71, 71, 72, 78, 78, 84, 85, 87, 90, 90, 97, 97, 101, 104, 105, 105, 106, 112, 113, 116, 139, 148, 148, 169], "ζ = 1/3*": [31, 32, 32, 42, 43, 43, 66, 66, 70, 70, 70, 71, 77, 78, 78, 78, 78, 80, 80, 81, 82, 83, 84, 84, 100, 100, 102, 117, 117, 118, 124, 124, 125, 149, 149, 169], "ζ = 1/2": [34, 35, 38, 38, 40, 49, 59, 59, 66, 68, 72, 73, 76, 76, 78, 79, 79, 79, 81, 82, 84, 84, 84, 98, 101, 101, 102, 110, 114, 116, 118, 128, 130, 149, 149, 169]}, "(0, 0, ζ)": {"ζ = 0": [0, 0, 0, 57, 57, 63, 63, 64, 66, 67, 67, 69, 70, 70, 72, 78, 78, 84, 84, 90, 90, 97, 97, 101, 104, 104, 105, 106, 107, 112, 112, 116, 116, 148, 148, 169], "ζ = 1/4*": [25, 25, 35, 55, 58, 58, 61, 61, 65, 65, 66, 68, 68, 70, 70, 75, 81, 90, 90, 93, 93, 95, 97, 97, 101, 102, 108, 109, 109, 111, 111, 116, 116, 150, 152, 171], "ζ = 1/2": [44, 44, 51, 51, 51, 58, 58, 58, 60, 60, 60, 67, 67, 69, 69, 82, 82, 90, 90, 91, 93, 95, 95, 103, 103, 103, 107, 110, 110, 113, 113, 116, 116, 153, 156, 173]}}, "density_of_states": {"bin_width_cm-1": 10, "percent_of_modes": [0, 1, 2, 4, 7, 8, 12, 12, 11, 12, 10, 12, 2, 0, 2, 3, 1, 2]}, "mean_frequency_cm-1": 87, "mean_frequency_by_element_cm-1": {"Ba": 82, "Sb": 92}, "debye_temperature_of_the_mean_frequency_K": 166, "widest_gap_cm-1": 13, "branch_groups": [{"branches": 33, "range_cm-1": [0, 139], "kinetic_energy_percent": {"Ba": 54, "Sb": 46}}, {"branches": 2, "range_cm-1": [148, 156], "kinetic_energy_percent": {"Sb": 95}}, {"branches": 1, "range_cm-1": [169, 173], "kinetic_energy_percent": {"Sb": 97}}], "zero_point_energy_meV_per_atom": 16.1, "vibrational_free_energy_meV_per_atom": {"50 K": 14, "100 K": 6, "200 K": -28, "298 K": -73, "600 K": -256, "1000 K": -558}, "vibrational_entropy_J_per_K_mol_atoms": {"50 K": 10.0, "100 K": 23.1, "200 K": 39.1, "298 K": 48.9, "600 K": 66.1, "1000 K": 78.9}, "isochoric_heat_capacity_J_per_K_mol_atoms": {"50 K": 15.3, "100 K": 21.7, "200 K": 24.1, "298 K": 24.5, "600 K": 24.8, "1000 K": 24.9}, "isochoric_specific_heat_at_298_K_J_per_g_K": 0.189, "mean_on_site_force_constant_N_per_m": {"Ba": 59, "Sb": 71}, "rms_displacement_along_one_axis_at_298_K_Å": {"Ba": 0.116, "Sb": 0.119}, "rms_displacement_along_one_axis_at_0_K_Å": {"Ba": 0.042, "Sb": 0.043}, "rms_displacement_by_axis_at_298_K_Å": {"Ba": {"c": 0.119, "perpendicular to c": 0.115}, "Sb": {"c": 0.113, "perpendicular to c": 0.122}}}, "ground_state": {"method": "r²SCAN+rVV10", "program": "dft", "energy_above_hull_meV_per_atom": 2, "magnetic_order": "none"}, "notes_on_the_results": {"notes": ["The optical frequencies at Γ are without the shift of the longitudinal modes, which takes none above the highest.", "The zone's boundary is listed only where a wave doubles the cell. The softest mode there has 51% of its kinetic energy on Sb and 49% on Ba, and moves the atoms mostly perpendicular to c.", "The remaining notes are on the crystal's structure and ground state.", "In r²SCAN+rVV10, a gap as narrow as this crystal's is often half the real one, or less."]}, "run_times": {"this_property": ["r²SCAN+rVV10 single point, 34 runs: from 19 s (12 atoms, 6×6×6 k-mesh) to 2.0 min (24 atoms, 108 k-points) on 16 vCPUs, summing to 48 min.", "r²SCAN DFPT permittivity and Born charges with their ground state (12 atoms, 80 k-points, 112-point k-mesh for the density and further k-points of its own for the field's response): 2.2 min on 16 vCPUs (AMD EPYC).", "phonopy, phonon spectrum and thermal properties from given force constants (12 atoms): 2 s on 4 vCPUs (AMD EPYC).", "phonopy, phonon density of states from given force constants (12 atoms): 2 s on 4 vCPUs (AMD EPYC).", "phonopy, phonon dispersion from given force constants (12 atoms): 2 s on 4 vCPUs (AMD EPYC).", "Together these used 14 vCPU-hours."]}}